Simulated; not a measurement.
{"formula": "BaSr3Ti4O12", "space_group": "P4/mmm", "property": "barrier to an ion's migration", "of": {"ion": "O", "charge": -2, "mechanism": "vacancy", "path": "the easiest"}, "method": {"name": "r²SCAN in a supercell, on paths from nudged elastic bands in the learned potential PET-MAD", "program": "The DFT code, with UPET 0.3.1 and ASE 3.30 for the paths", "known_error": "For doubly charged ions in crystals without moments we have compared only four barriers with measurements, which plain r²SCAN missed by 0.1 to 0.3 eV, three of them too low."}, "notes": ["The barrier is the least energy, above the lowest form of one isolated vacancy, at which the hops that were found join into an endless path. The energy to make the vacancy, its binding to other defects, and zero-point motion are left out.", "The supercell has 80 atoms and repeats every 7.9 Å, with the crystal's lattice held. The vacancy is made by removing O²⁻, against a uniform background charge, so no polaron goes with it.", "The potential's own figures come from structures that the learned potential PET-MAD relaxed and DFT didn't. The potential was trained on r²SCAN, and has no notion of charge.", "Within one search, any second potential only recalculates the energies, with no atom moved, and its figures aren't given here.", "An element's sites are numbered in the order in which the structure lists them.", "The search follows a limited number of forms and hops, and can miss a lower path.", "Fixed settings of the search for hops, unless a run says otherwise: BFGS relaxes the defect's forms to 0.015 eV/Å or for 150 steps, whichever comes first. Each hop is first relaxed halfway along, in up to 5 of the roomiest ways past the atoms in between. Only hops that may bear on a barrier, and a few more, get a band, by one of those ways. Another way gets one only if its middle lies below that band's top, so a lower way can be missed. A band starts with 5 to 9 images between its ends, and has springs of 1 eV/Å² and the improved tangent. FIRE moves it to 0.3 eV/Å or for 25 steps, and then, with its top image climbing and looser limits for the others, to 0.04 eV/Å or for 80 steps. A band that passes a resting place is split there. A top image that hasn't settled is then moved on its own, by BFGS. A hop is given up if its ends relax to other places, if over 0.12 eV/Å is left on its top image, or if an atom jumps over 2.2 Å between images. In a larger cell BFGS relaxes each form and saddle to 0.01 eV/Å or for 110 steps, with a saddle kept from moving along its unstable mode, or along its band if none is found. It counts as lost there if its fastest atom's distance to one of its 4 nearest neighbours changes by over 0.3 Å. Any band still running 120 minutes into the search is stopped, and so is any relaxation at 180 minutes.", "Fixed settings of the denser bands in PET-MAD: up to 12 hops that still have no saddle, and may decide the easiest path or the barrier that was asked for, get such bands from two starts, and keep the lower. Those have 7 to 35 images between their ends, whatever number the run has set, and springs of 5 eV/Å². FIRE moves them whole for up to 250 steps, and only then do their top images climb, by BFGS. They are given up 220 minutes into the search, and in this potential the search's other two limits on time are 180 minutes longer than usual.", "Fixed settings of DFT's correction of a hop: it takes up to 10 quasi-Newton steps, which start from the potential's force constants and move no atom over 0.2 Å. They end once the next is predicted to change the energy by under 0.02 eV, or 0.06 after the last that is allowed, and that change is added. A saddle whose first forces reach 0.15 eV/Å (rms) is also tested by a step off it, if any step is left.", "The remaining notes are on the crystal's structure and ground state.", "The gap in r²SCAN is typically 20 to 30% too narrow, by our tests."], "caution": "Some of these results are doubtful; see the notes after them.", "values": {"barrier_eV": 0.67, "path_crosses_the_crystal": "in the ab plane", "hops_calculated_in_DFT": [{"between": "O3 and O5", "length_Å": 2.77, "direction": "in the ac plane", "saddle_above_the_lowest_form_eV": 0.67}, {"between": "O2 and O5", "length_Å": 2.76, "direction": "in the ac plane", "saddle_above_the_lowest_form_eV": 0.77}, {"between": "O3 and O4", "length_Å": 2.74, "direction": "in the ac plane", "saddle_above_the_lowest_form_eV": 0.81}], "energy_above_the_lowest_form_eV": {"O3": 0.0, "O2": 0.17, "O5": 0.33, "O1": 0.38, "O4": 0.4}, "neighbours_of_the_moving_ion": {"at_the_limiting_saddle": "1 Ti at 1.75 Å and 2 Sr at 2.40 Å", "nearest_other_atom_there": "O at 2.65 Å", "nearest_Ti_there_had_they_not_moved": "1.61 Å", "nearest_Ti_when_it_is_on_its_lattice_site": "2 at 1.96 Å"}, "by_the_learned_potential_alone": {"barrier_without_size_correction_eV": null, "energies_along_the_limiting_hop_without_size_correction_eV": [0.0, 0.12, 0.47, 0.68, 0.6, 0.4, 0.29], "limiting_hop_bows_by_Å": 0.2}}, "structure": {"cell": {"a": 3.929, "c": 15.716}, "sites": [["Ba", "1a", 0, 0, 0], ["Sr", "1b", 0, 0, 0.5], ["Sr", "2g", 0, 0, 0.2524], ["Ti", "2h", 0.5, 0.5, 0.1288], ["Ti", "2h", 0.5, 0.5, 0.3762], ["O", "1c", 0.5, 0.5, 0], ["O", "1d", 0.5, 0.5, 0.5], ["O", "2h", 0.5, 0.5, 0.2522], ["O", "4i", 0, 0.5, 0.1305], ["O", "4i", 0, 0.5, 0.3762]], "relaxed_in": "r²SCAN", "starting_structure": "a calculated one from the Materials Project"}, "ground_state": {"method": "r²SCAN", "program": "dft", "energy_above_hull_meV_per_atom": 4, "magnetic_order": "none"}, "notes_on_the_results": {"notes": ["In PET-MAD the perfect supercell is slightly unstable: relaxed from small random shifts, its atoms end up to 0.11 Å from their sites, and its energy falls by 1.2 meV per atom, or 0.09 eV in all. The hops are those of the distorted supercell, with one of each kind standing for the rest.", "As the potential relaxes it in this supercell, without DFT, the vacancy is lowest at O3. It is 0.06 eV higher at O2, 0.29 eV higher at O5, 0.29 eV higher at O1 and 0.40 eV higher at O4.", "For 2 of the other forms, DFT's energy is that of a structure which the potential relaxed and DFT didn't, since DFT's forces on it were already small.", "The barrier isn't corrected for the strain between the defect and its periodic copies, which is often worth 0.1 eV. The potential's correction, from a cell of 320 atoms (15.7 Å), wasn't applied, since its energies shift there against each other by up to 0.35 eV, which is more than strain would explain, so the cell's size may matter more than usual. With the larger cell's energies, the potential's own barrier would go from 0.68 to 0.50 eV. No elastic band was run there, and its forms and saddles were only relaxed again, so one of them may have turned into another.", "On the potential's vacancy and saddle, r²SCAN found forces of 0.09 eV/Å (rms). Relaxing them in r²SCAN moved atoms by up to 0.07 Å. That took 3 steps for the vacancy and 3 steps for the saddle.", "Of 18 candidate hops, the potential has a finished band for 6. The search dropped 2 of the 18 beforehand, for lying over about 8 eV halfway or for sliding to another resting place. With no correction for the cell's size, it has the limiting hop's top at 0.68 eV. The lowest hops that this calculation left to the potential are one from O5 to O5, of 2.78 Å along ⟨110⟩, with its top at 1.03 eV; one from O1 to O4, of 2.84 Å in the ac plane, at 1.25 eV; one from O4 to O4, of 2.78 Å along ⟨110⟩, at 1.36 eV. Those with no finished band include one from O5 to O5, of 3.93 Å along a, whose roughly relaxed middle lies at 2.40 eV.", "Joining hops into one network in all three directions takes 1.11 eV, by a calculation that rests partly on structures which only the potential relaxed.", "The potential's own barrier has no value, since the vacancy's forms shift against each other by 0.33 eV between supercells of 80 and 320 atoms. Taken as they stand, its energies give 0.68 eV in this supercell."]}, "run_times": {"this_property": ["The learned potential PET-MAD, relaxations and nudged elastic bands for a vacancy's hops, then single points of the smaller cell in PET-OMat (79 atoms, at least 6 paths, minima and saddles relaxed again with 319 atoms): 14 min on 16 vCPUs (Intel Xeon).", "The learned potential PET-MAD, finite-difference Hessian to precondition DFT's steps, 8 runs (79 atoms): 88 s to 2.0 min each on 4 vCPUs (AMD EPYC), summing to 15 min.", "r²SCAN single point, 22 runs (79 atoms, 1 k-point, charged cell): 18 to 26 s each on 4 vCPUs (AMD EPYC), summing to 8.1 min.", "Together these used 5.3 vCPU-hours."]}}